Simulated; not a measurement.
{"formula": "Ce3Co11B4", "space_group": "P6/mmm", "property": "magnetic ground state among collinear orders", "method": {"name": "r²SCAN", "program": "dft", "known_error": "On compounds of Ce, Yb and the actinides in our tests, it told rightly whether a magnet has a net moment or is an antiferromagnet in 29 of 41, and gave moments to 30 of 43 that have no magnetic order. Its competing phases and elements may have used any of our builds. Put on one zero, their energies agreed within 0.13 meV per atom in nine of ten, but about one magnetic run in fifty ended in another state."}, "notes": ["The moments are spins alone, and a site's is that within a sphere whose radius is about 0.4 of its atom's shortest bond.", "A label such as Ce1 counts that element's sites, in the structure's order.", "Moments that are too large can reverse the polarisation's sign, as they do in iron.", "r²SCAN leaves the 4f electron of trivalent Ce at the Fermi level, which can make an insulator a metal. A partly filled 4f shell has several states in r²SCAN, and a calculation can end in one that is up to 0.1 eV per atom above the lowest. r²SCAN puts the magnetic metals Cr, Fe and Co too low in energy beside many of their compounds, so one that has been made can seem unstable, most of all where that element is among its competing phases.", "In our tests r²SCAN made most magnetic metals' net moments too large, a few by over half. A weak moment can be several times too large, and even a large one may not be real.", "The moment on Ce is the spin alone, without the orbital moment, which opposes the spin and is usually larger."], "caution": "Some of these results are doubtful; see the notes after them.", "structure": {"cell": {"a": 5.087, "c": 9.576}, "sites": [["Ce", "1a", 0, 0, 0], ["Ce", "2e", 0, 0, 0.3409], ["Co", "2c", "1/3", "2/3", 0], ["Co", "3g", 0.5, 0, 0.5], ["Co", "6i", 0.5, 0, 0.2039], ["B", "4h", "1/3", "2/3", 0.3505]], "relaxed_in": "r²SCAN", "starting_structure": "a measured one from the Crystallography Open Database"}, "values": {"magnetic_order": "ferrimagnetic", "kind_of_order_is_decided_in_this_method": false, "net_moment_μB_per_formula_unit": 7.02, "magnetisation_T": 0.38, "site_moments_μB": {"Ce1": -0.97, "Ce2": -0.59, "Co1": 1.92, "Co2": 0.17, "Co3": 1.1, "B": -0.03}, "spin_polarisation_at_fermi_level_percent": -43, "list_of_orders": [{"order": "the ground state's order (spins opposed in none of the Co1–Co3 pairs at 2.44 Å, none of the Co3–Co3 pairs at 5.65 Å and all of the Ce2–Co3 pairs at 2.85 Å)", "energy_meV_per_magnetic_atom": 0}, {"order": "spins opposed in none of the Co1–Co3 pairs at 2.44 Å, all of the Co3–Co3 pairs at 5.65 Å and all of the Ce2–Co3 pairs at 2.85 Å", "energy_meV_per_magnetic_atom": 1.3}, {"order": "spins opposed in 1/6 of the Co1–Co3 pairs at 2.44 Å, none of the Co3–Co3 pairs at 5.65 Å and all of the Ce2–Co3 pairs at 2.85 Å (0.2 to 0.5 μB on Ce)", "energy_meV_per_magnetic_atom": 41}]}, "measured": ["Measured: saturation moment per atom 0.271 μB (20 K, neutron diffraction)."], "ground_state": {"method": "r²SCAN", "program": "dft", "energy_above_hull_meV_per_atom": 11}, "notes_on_the_results": {"notes": ["By their coarse meshes of k-points, the list's energies can be several meV off.", "The polarisation is averaged over about 0.1 eV, and is negative since it favours the minority spin.", "The magnetic order is undecided, since the lowest states are too close to rank with confidence. One of them has opposed spins and no net moment, and the values are for another. Spins are parallel out to 2.54 Å, and opposed in all of the Ce2–Co3 pairs at 2.86 Å and in all of the Ce1–Co1 pairs at 2.94 Å. That leaves out the Co atoms with smaller moments.", "This is the lowest state found from 77 collinear starts. The list's distances and energies, per magnetic atom, are from rougher runs with fewer k-points, on the structure relaxed from parallel spins. Some spins of a parallel start turned over by themselves, so there is no relaxed parallel state to compare with. The list leaves out further states, from +51 up. The atoms that count as magnetic here are all of the Ce and 8/11 of the Co.", "In its magnetic order, a distortion strains the crystal by up to 0.4% and shifts atoms by up to 0.01 Å, which is averaged out in the structure that is given.", "The search for the ground state has two passes, and its times and messages cover both. That descent is used where it ends clearly lower. The competing phases had no such descent, so a magnetic one may have a lower state too, which would raise the crystal against it. Other runs, those with parallel spins too, may have ended in higher fillings of the orbitals with no warning, so the differences between the magnetic orders can be off either way.", "The filling of the orbitals can lower the symmetry, and so split sites and k-points that would be equivalent. The space group, polarity and names of k-points here are those of the structure with any slight distortion averaged out. To within 0.01 Å, the relaxed atoms themselves have the space group Cmmm."]}}